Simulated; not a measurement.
{"formula": "Na2Si2S5", "space_group": "Cmcm", "property": "Bader charges", "method": {"name": "r²SCAN, with Bader's analysis of the density", "program": "our DFT code", "known_error": "In our tests on over 100 crystals, our DFT code's and VASP's mean charges of an element differed by 0.01 e in the median, and by about 0.3 e at most, in perchlorates, where our DFT code's match a calculation with all the electrons."}, "notes": ["Sites are numbered by element in the order of the structure's list, and are given only where an element's atoms differ by 0.05 e or more.", "A Bader charge is not an oxidation state: in a salt it's usually smaller, and in an alloy it also counts how the atoms share the space.", "Our own script averages the atoms' charges, and gives any maximum of the density on a bond between two like atoms of a non-metal or metalloid to those atoms.", "The remaining notes are on the crystal's structure and ground state.", "The gap in r²SCAN is typically 20 to 30% too narrow, by our tests."], "values": {"mean_charges_e": {"Na": 0.88, "Si": 2.7, "S": -1.43}, "charges_of_unlike_sites_e": {"S1": -1.43, "S2": -1.4, "S3": -1.45, "S4": -1.43, "S5": -1.43}, "mean_basin_volumes_Å3": {"Na": 10.8, "Si": 5.6, "S": 35.6}}, "structure": {"cell": {"a": 12.756, "b": 12.696, "c": 10.43}, "sites": [["Na", "8e", 0.1515, 0, 0], ["Na", "8g", 0.1616, 0.2554, 0.25], ["Si", "8f", 0, 0.2534, 0.5842], ["Si", "8g", 0.1352, 0.5519, 0.25], ["S", "4c", 0, 0.4526, 0.25], ["S", "4c", 0, 0.8453, 0.25], ["S", "8f", 0, 0.1593, 0.0768], ["S", "8g", 0.2331, 0.9599, 0.25], ["S", "16h", 0.1396, 0.3494, 0.5819]], "relaxed_in": "r²SCAN", "starting_structure": "a measured one from the Crystallography Open Database"}, "ground_state": {"method": "r²SCAN", "program": "our DFT code", "energy_above_hull_meV_per_atom": 0, "magnetic_order": "none"}, "run_times": {"this_property": ["Our DFT code, r²SCAN single point with Bader charges (36 atoms, 54 k-points): 26 s on 16 vCPUs (AMD EPYC)."]}}